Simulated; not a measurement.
{"formula": "MgBi2", "space_group": "C2/m", "property": "phonon-limited electrical resistivity", "method": {"name": "An attempt at harmonic phonons and their coupling to the electrons by linear response in PBEsol, with spin–orbit coupling", "program": "dft", "known_error": "In our tests on 16 heavy metals it gave 0.6 to 1.3 times the measured resistivities, and typically 0.85 times."}, "notes": ["The second relaxation and the linear response have no dispersion forces.", "The second relaxation has no spin–orbit coupling.", "It's in PBEsol since we don't run r²SCAN's linear response with spin–orbit coupling."], "caution": "The crystal's structure or ground state is in some doubt; see the notes after the results.", "structure": {"cell": {"a": 11.635, "b": 3.388, "c": 9.862, "beta": 117.92}, "sites": [["Mg", "4i", 0.2116, 0, 0.1293], ["Bi", "4i", 0.1503, 0, 0.5685], ["Bi", "4i", 0.4819, 0, 0.154]], "relaxed_in": "r²SCAN+rVV10", "starting_structure": "a calculated one from the Materials Project"}, "values": {"resistivity_300K_microohm_cm": null}, "ground_state": {"method": "r²SCAN+rVV10", "program": "dft", "energy_above_hull_meV_per_atom": 125, "magnetic_order": "none"}, "notes_on_the_results": {"notes": ["No value is given. In PBEsol it has an imaginary harmonic phonon, of 2.4i meV at q = (1, 0, 0) in the reciprocal axes of the cell that is given. The crystal may distort, or be held by its atoms' own motion, or the functional may be wrong. A mode this small can also come from too few k-points. In that phonon, Bi has 91% of the atoms' mean square displacement. That displacement is 100% along b. Of the mean square motion between Bi and its nearest neighbours (Bi and Mg), 25% is along the bonds and the rest across them. For the linear response, the crystal was first relaxed again in PBEsol, where its volume is 2.3% smaller and its cell's proportions change by 3%.", "The remaining notes are on the crystal's structure and ground state.", "Another structure of this formula, one from the Materials Project in space group C2/m too but with its atoms arranged differently, lies 14 meV per atom below the crystal."]}, "run_times": {"this_property": ["PBEsol single point, 2 runs (6 atoms): 4 s (54 k-points) and 13 s (525 k-points) on 4 vCPUs.", "PBEsol relaxation (6 atoms, 225 k-points, 7 steps): 16 s on 4 vCPUs (Intel Xeon).", "PBEsol relaxation (6 atoms, 525 k-points, 5 steps): 11 s on 16 vCPUs (Intel Xeon).", "PBEsol+SOC DFPT electron–phonon coupling with its ground state, Boltzmann resistivity and Eliashberg equations, completed despite an imaginary phonon (6 atoms, 324 k-points, 12-point q-mesh, 6,144-point fine k- and q-mesh): 89 min on 60 vCPUs (AMD EPYC).", "Together these used 89 vCPU-hours."]}}